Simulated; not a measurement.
{"fragment": "CH3C(CH)NC", "formula": "C4H4N", "face": "CoSi(100)", "about": "Part of a network of reactions for the thermal atomic layer deposition of CoSi on itself. The slab was cut from the crystal at rev-vdW-DF2's lattice (a = 4.419 Å), and is 7.5 Å thick, with its lowest 50% of atoms held and Co and Si outermost. In rev-vdW-DF2 it had the lowest surface energy, by only 1 to 3%, of 29 endings of 6 low-index faces that aren't polar, each in its smallest cell, at chemical potentials midway between those of the film's equilibria with its two neighbouring solids. In rev-vdW-DF2's tests of this slab with Cl, CO and an adatom, a finer k-mesh than the energies' moved an energy of adsorption by up to 0.008 eV (0.5%), a wider cell (where the site was the same) by 0.005 eV (0.3%), and more held layers by 0.01 eV (0.7%), where the percentages are of those energies' mean size. The clean slab has no moment in rev-vdW-DF2, but r²SCAN+rVV10 has a magnetic state that is 20 meV an atom lower, which isn't used.", "method": "Plane-wave PAW DFT. rev-vdW-DF2 made the structures and vibrations, from starts that learned potentials proposed, and r²SCAN+rVV10, optB88-vdW and RPBE are single points on those structures. optB88-vdW is close kin to rev-vdW-DF2, so their agreement shows little, and RPBE has no dispersion, so it binds large fragments too weakly. A star marks what is adsorbed. Each fragment is alone in its cell on a clean face, where a film that grows is crowded and rough. Energies are electronic, with no zero-point energy unless they say so. The slab is Co48Si48, with its lowest 48 atoms held, in a cell of 1.17 nm² by 25 Å, with a dipole correction. Its k-mesh is 2×2 shifted for structures and 3×3 for energies, which are extrapolated from a Gaussian smearing of 0.2 eV. Each energy had a search for lower electronic states. rev-vdW-DF2's also tested for a magnet, and the other methods have spin only where it found one. Free molecules and solids were relaxed in rev-vdW-DF2 too, in cells and meshes of their own, and each method has one cutoff for them and the slab. Atoms count as bonded within 1.22 times the sum of their covalent radii plus 0.1 Å, and hollows of different stacking aren't told apart. Wavenumbers are with the slab held still, so by the reduced mass the stretch of a bond to one of its atoms is too low, by up to about half where that atom is much the lighter.", "search": "The learned potential PET-MAD relaxed 112 starts, which were made by docking it at random sites. It then tried 96 changes to the lowest. Another learned potential relaxed 144 more starts. DFT relaxed 5 of the proposed structures.", "known_errors": ["Against 9 binding energies of H, O and small molecules on Ru, Rh and Ir, derived from measurements, the mean absolute error was 0.33 eV (29% of the mean size) in rev-vdW-DF2, 0.49 (43%) in r²SCAN+rVV10, 0.33 (29%) in optB88-vdW and 0.29 (25%) in RPBE. In rev-vdW-DF2, all of them were too strong. RPBE's error is mostly that of NH₃ and two alkanes, which it binds too weakly or not at all. In rev-vdW-DF2, 7 differences between them of over 0.2 eV (0.61 on average) were 25% off, and 100% had the right sign. So rev-vdW-DF2 missed our pass mark (0.2 eV and 25%, with differences under 50% off and 85% right in sign). Trends between faces are barely tested. No measured case had a halogen, a precursor or a large ligand, or was on Mo or a compound.", "A random 75 early fragments were searched again, about three times as hard and from another seed. In rev-vdW-DF2 that found a state over 0.1 eV lower (3% of a mean formation energy) in 6 of them, by at most 0.8 eV. The larger ones among them had had about 50 to 65 starts on PET-MAD, where later ones have 112."], "formation_energy_eV": {"reaction": "4 CH4(g) + NH3(g) → CH3C(CH)NC* + 7.5 H2(g)", "rev-vdW-DF2": 4.7, "r²SCAN+rVV10": 5.26, "optB88-vdW": 4.62, "RPBE": 6.18, "range": "1.56 eV, 30% of their mean size (0.64 eV without RPBE)", "signs": "agree"}, "in_rev-vdW-DF2": {"bonded": "C to 1 Co (×2); C to 1 Co and 1 Si", "bonds_to_the_slab_Å": {"C1–Co(s)": [1.79], "C3–Co(s)": [2.3], "C4–Si(s)": [1.88], "C4–Co(s)": [2.04]}, "own_bonds_Å": {"C1–N2": 1.21, "N2–C3": 1.4, "C3–C4": 1.42, "C4–H5": 1.1, "C3–C6": 1.51, "C6–H7": 1.1, "C6–H8": 1.1, "C6–H9": 1.1}, "bader_charge_e": -1.04, "bader_charges_e": {"C1": 0.62, "N2": -1.38, "C3": 0.35, "C4": -0.79, "H5": 0.04, "C6": 0.04, "H7": 0.02, "H8": 0.02, "H9": 0.02}, "work_function_eV": {"clean": 4.79, "with_it": 4.54}, "d_band_centre_of_the_bonded_atoms_when_clean_eV": -1.05, "largest_move_of_a_slab_atom_Å": 0.19, "wavenumbers_cm-1": "83 147 160 196 251 302 352 379 410 489 539 625 781 815 990 1005 1082 1227 1337 1358 1424 1436 1874 2935 3001 3007 3040", "poses_and_their_eV_above_it_on_the_structures_mesh": [["C to 1 Co (×2); C to 1 Co and 1 Si", 0.0], ["C to 1 Co; C to 1 Co and 1 Si", 0.05], ["C to 1 Co (×2)", 0.51]], "structure_Å": "C1 0.00 0.00 1.52; N2 0.71 0.69 2.21; C3 1.59 1.77 2.19; C4 1.23 3.01 1.61; H5 1.72 3.89 2.04; C6 2.65 1.71 3.27; H7 2.18 1.86 4.26; H8 3.14 0.72 3.29; H9 3.41 2.48 3.12; Co(s) -0.68 -0.74 0.04; Co(s) 2.36 2.27 0.08; Si(s) 0.13 3.39 0.14"}, "run_times": ["a search for a fragment's poses with the learned potential PET-MAD (105 atoms): 1,236 s on 16 vCPUs (Intel Xeon).", "relaxations with a learned potential, and not DFT (105 atoms): 19 s on one shared H100.", "rev-vdW-DF2 relaxation of a slab, 6 runs (96 to 105 atoms): 26 to 740 s each on 16 vCPUs (AMD EPYC, Intel Xeon).", "rev-vdW-DF2 single point on a slab, with a search for lower electronic states, 4 runs (96 to 105 atoms): 18 to 1,132 s each on 16 vCPUs (AMD EPYC, Intel Xeon).", "r²SCAN+rVV10 single point on a slab, with a search for lower electronic states, 2 runs (96 to 105 atoms): 143 to 173 s each on 16 vCPUs (AMD EPYC).", "optB88-vdW single point on a slab, with a search for lower electronic states, 2 runs (96 to 105 atoms): 42 to 52 s each on 16 vCPUs (AMD EPYC).", "RPBE single point on a slab, with a search for lower electronic states, 2 runs (96 to 105 atoms): 36 to 52 s each on 16 vCPUs (AMD EPYC).", "rev-vdW-DF2 force constants of an adsorbate by finite differences in the DFT code, 2 runs (105 atoms): 567 to 621 s each on 16 vCPUs (AMD EPYC, Intel Xeon)."]}